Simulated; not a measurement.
{"formula": "Mg2MnRh3", "space_group": "Cmmm", "property": "electric field gradients and quadrupole couplings", "method": {"name": "r²SCAN", "program": "dft", "known_error": "In our tests on 74 crystals, none a known magnet or with a U, 83 quadrupole couplings lay typically 10% from the measured ones, but small ones can be far off, and in four salts with nearly degenerate d orbitals Fe's Mössbauer splittings were mostly 1.6 to 3 times too large."}, "notes": ["The gradients are for atoms at rest. Vzz is the tensor's principal value of largest size. A coupling is the size of eQVzz/h, for the isotope's tabulated quadrupole moment Q (Stone, IAEA, INDC(NDS)-0833, 2021). A site's number counts its element's sites in the structure's order.", "The gradients are those of the magnetic state, whose order, uneven filling of the orbitals or slight distortion can give a site a gradient or an asymmetry that the structure's symmetry forbids. Where it makes a site's atoms differ, the largest is given. An NQR line leaves out the hyperfine field of that order, which would split it.", "The remaining notes are on the crystal's structure and ground state.", "r²SCAN can give a metal moments that are too large, or that the real one lacks, and can choose the wrong order."], "caution": "Some of these results are doubtful; see the notes after them.", "values": {"sites": {"Mg1": {"Vzz_1e21_V_per_m2": 0.11, "asymmetry": 0.62, "isotope": "25Mg", "quadrupole_coupling_size_MHz": 0.531, "highest_NQR_line_MHz": 0.149}, "Mg2": {"Vzz_1e21_V_per_m2": 0.09, "asymmetry": 0.97, "isotope": "25Mg", "quadrupole_coupling_size_MHz": 0.454, "highest_NQR_line_MHz": 0.121}, "Mg3": {"Vzz_1e21_V_per_m2": 0.12, "asymmetry": 0.56, "isotope": "25Mg", "quadrupole_coupling_size_MHz": 0.569, "highest_NQR_line_MHz": 0.162}, "Mn": {"Vzz_1e21_V_per_m2": -0.57, "asymmetry": 0.0, "Vzz_axis": "along c", "isotope": "55Mn", "quadrupole_coupling_size_MHz": 4.51, "highest_NQR_line_MHz": 1.35}, "Rh1": {"Vzz_1e21_V_per_m2": 0.79, "asymmetry": 0.46}, "Rh2": {"Vzz_1e21_V_per_m2": 1.77, "asymmetry": 0.12}}}, "structure": {"cell": {"a": 4.34, "b": 13.004, "c": 6.117}, "sites": [["Mg", "2a", 0, 0, 0], ["Mg", "2d", 0, 0, 0.5], ["Mg", "4i", 0, 0.3338, 0], ["Mn", "4j", 0, 0.3339, 0.5], ["Rh", "4l", 0, 0.5, 0.2572], ["Rh", "8n", 0, 0.1692, 0.2577]], "relaxed_in": "r²SCAN", "starting_structure": "a guess, made by putting other elements into another crystal's structure, and relaxing or resizing it with learned potentials"}, "ground_state": {"method": "r²SCAN", "program": "dft", "energy_above_hull_meV_per_atom": 0, "magnetic_order": "antiferromagnetic"}, "notes_on_the_results": {"notes": ["At Mn, a coarser mesh of k-points changes the gradient by 6%.", "By Löwdin's projections, Mn's d orbitals hold 5.50 electrons, and dxy + dx²−y² − (dxz + dyz)/2 − dz² is −0.01, with z along the axis of Vzz. These counts move charge from anions to cations, so they compare only between sites with like neighbours, and to about 0.03 electron. A positive imbalance makes Vzz more positive, but uneven p orbitals, which aren't counted, often outweigh it.", "At Mg1, Mg2, Mg3, Rh1 and Rh2, a coarser mesh of k-points may change the gradient by up to a quarter, or by 0.04 × 10²¹ V/m² where it is small.", "Where the asymmetry is near 1, Vzz's sign and axis say little."]}, "run_times": {"this_property": ["r²SCAN single point with electric field gradients, 2 runs (24 atoms, spin-polarised): 56 s (288 k-points) and 77 s (576 k-points) on 16 vCPUs (AMD EPYC).", "r²SCAN single point (24 atoms, 288 k-points, spin-polarised): 61 s on 16 vCPUs (AMD EPYC).", "Together these used 52 vCPU-minutes."]}}